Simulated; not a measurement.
{"formula": "RbH2PO3", "space_group": "P2_1/c", "property": "point defect", "of": {"defect": "F on O's site", "site": ["O", "4e", 0.4497, 0.5149, 0.847]}, "method": {"name": "r²SCAN supercell at one k-point, searched from several starting structures in PBEsol, corrected for its size, and set against HSE06's band edges", "program": "VASP 6.6.1, with our DFT code for the band edges and the permittivity, and pydefect 0.10.1 for the correction"}, "notes": ["The remaining notes are on the crystal's structure and ground state.", "The gap in r²SCAN is typically 20 to 30% too narrow, by our tests."], "caution": "Some of these results are doubtful; see the notes after them.", "values": {"host_band_gap_eV": 8.1, "stable_charges": [1, -1], "further_charges_may_be_stable": true, "transition_levels": [{"charges": "+1/-1", "above_valence_band_eV": 4.84, "below_conduction_band_eV": 3.26}], "formation_energy_with_fermi_level_at_valence_band_top_eV": {"+1": -2.85, "0": 2.47, "-1": 6.83}, "formation_energy_with_fermi_level_in_mid_gap_eV": 1.2, "growth_for_these_energies": {"chemical_potentials_from_elements_at_0_K_eV": {"F": -4.04, "O": -3.41}, "in_equilibrium_with": ["solid PH₃ from our own calculations", "solid Rb₂HPO₃ (structure by analogy)", "solid RbH₂PO₄ from the Materials Project", "solid RbPO₃ from the Materials Project", "solid Rb₂PO₃F from the Materials Project"]}, "capture_of_a_carrier": {"charge_before": -1, "captures": "hole", "zero_phonon_line_eV": 4.36, "relaxation_energy_eV": 2.36, "mean_phonon_energy_meV": 71, "huang_rhys_factor": 33.3, "classical_barrier_to_nonradiative_capture_eV": 0.42, "emission_peak_if_radiative_eV": 2.0, "emission_width_at_300_K_eV": 1.03}}, "structure": {"cell": {"a": 7.547, "b": 8.695, "c": 12.535, "beta": 102.59}, "sites": [["Rb", "4e", 0.0531, 0.0192, 0.2305], ["Rb", "4e", 0.3992, 0.2408, 0.4875], ["H", "4e", 0.1945, 0.5906, 0.0187], ["H", "4e", 0.2676, 0.5916, 0.5487], ["H", "4e", 0.2357, 0.1505, 0.6931], ["H", "4e", 0.3704, 0.6384, 0.2444], ["P", "4e", 0.0719, 0.715, 0.0027], ["P", "4e", 0.4738, 0.5022, 0.2529], ["O", "4e", -0.0008, 0.7368, 0.1036], ["O", "4e", 0.062, 0.1891, 0.604], ["O", "4e", 0.1943, 0.6436, 0.4815], ["O", "4e", 0.3297, 0.1291, 0.7612], ["O", "4e", 0.395, 0.0052, 0.1374], ["O", "4e", 0.4497, 0.5149, 0.847]], "relaxed_in": "r²SCAN", "starting_structure": "a measured one from the Crystallography Open Database"}, "ground_state": {"method": "r²SCAN", "program": "our DFT code", "energy_above_hull_meV_per_atom": 4, "magnetic_order": "none"}, "notes_on_the_results": {"notes": ["Charges from +1 to −3 were calculated, in a supercell of 112 atoms whose images lie 11.5 Å apart. There, at one mean-value k-point, away from Γ, VASP relaxed 21 defect structures with PBEsol, and then, with r²SCAN, the best at each charge that the defect held. A relaxation stops, often at its first step in the second functional, once it is predicted to gain under 4 meV more in the first or 8 meV in the second, and that gain is counted. One that runs out of steps may have up to 50 meV left. The size correction (after Kumagai and Oba) uses a static permittivity of 4.7 to 5.6 by axis. Of three sites it is on the one that is lowest at a charge of +1, by 0.17 and 0.17 eV in PBEsol. Its other charges were started only there, and on another site its levels may differ. Of the six sites that O has, only three were calculated.", "Aligned by the mean electrostatic potential, HSE06's valence-band top lies 0.77 eV below r²SCAN's, and its conduction-band bottom 0.25 eV above r²SCAN's, whose gap is 7.08 eV with the supercell's settings. Unless it is said below, a deep level stays put while those edges move, so its depth changes by that edge's shift.", "The level (+1/−1) takes more than one electron at once (negative U), and there the charge 0 lies 0.48 eV higher.", "At a charge of +1, it has 1 P at 1.60 Å, where O had 1 P at 1.50 Å, and one H atom has moved 0.8 Å away from the defect's site. At a charge of −1, it has 2 H at 2.10 to 2.56 Å, 3 Rb at 2.58 to 2.73 Å and 1 P at 2.67 Å, where O had 1 P at 1.50 Å, 1 H at 2.37 Å and 1 Rb at 2.90 Å, and lies 1.3 Å off the site, and one H atom has moved 1.0 Å towards the defect's site. At a charge of −3, it has 2 H at 1.99 to 2.15 Å and 3 Rb at 2.64 to 2.68 Å, where O had 1 P at 1.50 Å (of which 1 P is now 3.40 Å away), and lies 1.4 Å off the site, and one O atom has moved 2.8 Å off its site.", "By these energies the crystal can't form from H₂ and O₂ at 1000 K and 1 bar (−0.71 eV for H and −1.10 eV for O), so, of the growths that its competing phases allow, the one that needs the least of those gases is taken, whether or not it is the best. These energies put the crystal 4 meV per atom above its competing phases of other formulas, which is within the functional's error, so it is taken as level with them, which narrows the chemical potentials' range or fixes them.", "At a charge of −1 the defect can capture a hole from the valence-band top, which frees 4.36 eV. The atoms then move, by 5.8 amu^½ Å in mass-weighted distance, and give 2.36 eV to phonons, so the emission peaks at 2.00 eV. Of that relaxation, 0.38 eV is the correction for the cell's size, mostly for the ions' polarisation beyond it. The motion and its forces are only those within the cell. By the forces that set off that motion, the phonons' mean energy is 71 meV, and so the Huang–Rhys factor is 33. That makes the band 0.96 eV wide at half its height in the cold, and 1.03 eV at 300 K. The two states' parabolas cross 0.42 eV up, which is the classical barrier to capture without light. Any error in HSE06's gap passes into these energies. This capture is at the level (0/−1), 4.36 eV above the valence-band top and 3.74 eV below the conduction-band bottom. That isn't among the levels above, since the state at a charge of 0 misses being stable by 0.48 eV where it comes nearest. In that state, with one unpaired electron and 82% of the atoms' spin on one P, one O and one F, it has 1 P at 1.85 Å, where O had 1 P at 1.50 Å, and lies 0.6 Å off the site. Stiff modes rule the phonons' mean energy, so the Huang–Rhys factor is a lower bound. The hole is taken from its band's edge, though by this method it first traps itself in this crystal, by 1.53 eV, which would lower the zero-phonon line by as much. In our tests in GaN, this method's emission peaks were 0.15 to 0.9 eV too low.", "At a charge of −3, but for the move of the conduction-band bottom to HSE06's, electrons are bound hardly more deeply than in the perfect crystal, if at all, and may lie on the host. So that charge isn't counted. Whether a charge more negative than −1 is stable isn't known, since that turns on an energy that this method can't give.", "These numbers aren't settled, and are only for information. With the Fermi level at the valence-band top, the formation energy came out at 14.04 eV at a charge of −2 and 20.28 eV at −3. Counted from the valence-band top, the runs put the level (−1/−3) at 6.72 eV.", "With the Fermi level less than 2.85 eV above the valence-band top, or less than 1.27 eV below the conduction-band bottom, its energy is below zero, so it would form until it had pushed the Fermi level back.", "Only the nearest neighbours are listed, so longer bonds may be left out. HSE06 often makes so wide a gap too narrow, by a few tenths of an eV or, in the widest, by over 2 eV, so levels may lie further from one edge or both than is given, and one just inside the true gap may be missed. The edges' error also passes into the formation energies of charged states, and of those with a shallow or localised carrier."], "on_the_method": {"known_error": "Twenty donors' levels were 0.15 eV from measured ones on average, but the seven deeper than 0.1 eV were 0.4 off and the worst 1.4; formation energies were 0.5 eV off for Schottky and Frenkel pairs, nearly all in halides, and a like calculation of neutral oxygen vacancies was 0.8 eV off."}}, "run_times": {"this_property": ["Our DFT code, r²SCAN single point (56 atoms, 12 k-points): 10 s on 16 vCPUs (AMD EPYC).", "Our DFT code, HSE06 single point with band energies (56 atoms, 12 k-points, bands at 2 k-points): 3.8 min on 32 vCPUs (AMD EPYC).", "Our DFT code, r²SCAN single point with band energies (56 atoms, 24 k-points, bands at 4 k-points): 12 s on 16 vCPUs (AMD EPYC).", "Our DFT code, r²SCAN DFPT Γ-point phonons, permittivity and Born charges with their ground state (56 atoms, 12 k-points, further k-points of its own for the field's response): 2.8 min on 16 vCPUs (AMD EPYC).", "pydefect, finite-size charge corrections, 24 runs: 2 to 4 s each on 4 vCPUs, summing to 68 s.", "Its runs, timed or not, include those on the perfect crystal, and any on an element, but not those behind its hull of competing phases."]}}